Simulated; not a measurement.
{"formula": "BaZrTeO6", "space_group": "P-31c", "property": "Seebeck coefficient against doping and temperature", "of": {"carriers": "electrons"}, "method": {"name": "Boltzmann equation at a constant relaxation time, on r²SCAN's bands with spin–orbit coupling", "program": "The DFT code and BoltzTraP2 26.3.1", "known_error": "In our only tests with gaps over 1 eV in r²SCAN, on three oxides and TiCoSb, whose gaps reach 2.2 eV, it fell short of all 14 measured coefficients, typically by a third. Our checks add no k-points between the lines that a note describes, so a value can occasionally be off by several times what they show, above all where many bands cross near an edge, as in a supercell."}, "notes": ["Each mass is that of one parabolic band with as many electrons and the same conductivity or Seebeck coefficient.", "While one sign of carrier conducts, the coefficient depends on how the relaxation time changes with energy, and not on its length. The second set of values has scattering in proportion to the density of states, which in doped crystals missed measurements by more, nearly always falling short, and sometimes had the wrong sign.", "The highest power factor is sought among the dopings of 10¹⁷ to 10²¹ per cm³ that give the coefficient the carriers' own sign, and leave the Fermi level within 0.5 eV of the gap.", "Doping only moves the Fermi level in the static crystal's bands, which is crude at 10²¹ per cm³. Phonon drag and polarons are left out, and whether the crystal can be so doped or so heated isn't calculated.", "The remaining notes are on the crystal's structure and ground state.", "The gap in r²SCAN is typically 20 to 30% too narrow, by our tests."], "caution": "Some of these results are doubtful; see the notes after them.", "structure": {"cell": {"a": 5.452, "c": 11.33}, "sites": [["Ba", "2b", 0, 0, 0], ["Zr", "2c", "1/3", "2/3", 0.25], ["Te", "2d", "2/3", "1/3", 0.25], ["O", "12i", 0.0236, 0.3977, 0.6527]], "relaxed_in": "r²SCAN", "starting_structure": "a calculated one from the Alexandria database"}, "values": {"net_doping_per_cm3": [1e+18, 1e+19, 1e+20, 1e+21], "seebeck_coefficient_microvolt_per_K": {"300 K": [-499, -305, -141, -35], "600 K": [-608, -411, -223, -67], "900 K": [-661, -463, -269, -93]}, "seebeck_coefficient_with_scattering_by_density_of_states_microvolt_per_K": {"300 K": [-429, -235, -72, -27], "600 K": [-534, -338, -158, -49], "900 K": [-600, -403, -215, -67]}, "seebeck_coefficient_by_axis_microvolt_per_K": {"a": {"300 K": [-503, -309, -145, -35], "600 K": [-612, -415, -226, -68], "900 K": [-664, -466, -271, -93]}, "c": {"300 K": [-447, -250, -63, 68], "600 K": [-512, -314, -115, 79], "900 K": [-550, -352, -152, 34]}}, "conductivity_over_relaxation_time_1e18_per_ohm_m_s": {"300 K": [0.034, 0.34, 3.2, 23], "600 K": [0.029, 0.29, 2.8, 22], "900 K": [0.026, 0.26, 2.5, 21]}, "conductivity_over_relaxation_time_by_axis_1e18_per_ohm_m_s": {"a": {"300 K": [0.048, 0.48, 4.5, 34], "600 K": [0.042, 0.42, 4.1, 33], "900 K": [0.038, 0.38, 3.7, 31]}, "c": {"300 K": [0.0075, 0.072, 0.45, 0.18], "600 K": [0.0035, 0.034, 0.25, 0.23], "900 K": [0.0019, 0.019, 0.15, 0.26]}}, "fermi_level_above_the_conduction_band_bottom_eV": {"300 K": [-0.08, -0.02, 0.06, 0.26], "600 K": [-0.23, -0.11, 0.02, 0.25], "900 K": [-0.4, -0.22, -0.03, 0.24]}, "conductivity_mass_in_electron_masses": {"300 K": [0.82, 0.82, 0.89, 1.2], "600 K": [0.96, 0.96, 1.0, 1.3], "900 K": [1.1, 1.1, 1.1, 1.3]}, "seebeck_mass_in_electron_masses": {"300 K": [1.0, 1.1, 1.2, 1.2], "600 K": [1.2, 1.2, 1.3, 1.1], "900 K": [1.2, 1.2, 1.2, 1.1]}, "highest_power_factor_over_relaxation_time_1e10_W_per_m_K2_s": {"300 K": 6.6, "600 K": 16, "900 K": 24}, "doping_at_that_power_factor_per_cm3": {"300 K": 2e+20, "600 K": 3e+20, "900 K": 4e+20}, "seebeck_coefficient_at_that_power_factor_microvolt_per_K": {"300 K": -106, "600 K": -151, "900 K": -166}, "gap_of_these_bands_eV": 3.51}, "ground_state": {"method": "r²SCAN", "program": "dft", "energy_above_hull_meV_per_atom": 12, "magnetic_order": "none"}, "notes_on_the_results": {"notes": ["The bands have a gap of 3.51 eV, against a gap of 3.51 eV without spin–orbit coupling.", "Within 0.3 eV of their bottom, the conduction bands have minima at Γ (one valley) and at A (one valley, 0.08 eV higher). Valleys with a barrier of under 15 meV between them count as one. Where two bands cross, the interpolation can make the crossing look like a valley.", "The sums count the calculated bands' states within 1.2 eV of the band edges, with BoltzTraP2's limit on the Fermi function's argument (fd._FD_XMAX) set to 60. For the second set, our script finds the mean squared velocity at each energy in bins of 0.005 meV, on up to eight randomly shifted k-meshes.", "BoltzTraP2 interpolated the bands from 109 k-points that symmetry leaves distinct, and misses further points near the edges by about 3 meV. The crystal's lattice planes lie up to 11.3 Å apart, so each k-point near a band edge was put on a line of 16 across the zone, at right angles to those planes. As a check, the sums were repeated with lines of half as many, and with a Fourier series that is smoother from one line to the next, each time with other random shifts. That changes the given tables of Seebeck coefficients and conductivities by 5% or less, with a coefficient's size taken as at least 86 μV/K and at most 500.", "The values without an axis are for grains of all orientations side by side. It can conduct under 5% as well along c as it does at best, so the coefficient there is of little use."]}, "run_times": {"this_property": ["r²SCAN+SOC single point with band energies, 2 runs (18 atoms, 48 k-points): 13 s (bands at 28 k-points) and 22 s (bands at 39 k-points) on 16 vCPUs (AMD EPYC).", "r²SCAN+SOC single point with band energies (18 atoms, 48 k-points, bands at 80 k-points): 62 s on 16 vCPUs (Intel Xeon).", "BoltzTraP2, band interpolation and Boltzmann transport, 3 runs (18 atoms, 18 bands): from 17 s (57 irreducible k-points) to 22 s (109 irreducible k-points) on 4 vCPUs (AMD EPYC), summing to 59 s.", "BoltzTraP2, band interpolation and search for valleys (18 atoms, 18 bands, 35 irreducible k-points): 3 s on 4 vCPUs (AMD EPYC).", "Together these used 30 vCPU-minutes."]}}